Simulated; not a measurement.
{"formula": "Cs2RbZrCl6", "space_group": "R-3m", "property": "relaxed structure and formation energy", "method": {"name": "r²SCAN+rVV10", "program": "dft"}, "notes": ["A learned potential took the relaxation's first steps, and DFT finished it. No distortion of lower symmetry was looked for, except any that an order of spins or orbitals brings, so the crystal may be unstable against one.", "The hull is built from a list of measured and predicted phases of these elements, in the same method. Most of those were relaxed by a learned potential and then loosely by DFT, which in a few left the potential's cell as it was.", "In our tests the cohesive energies of 22 transition metals missed by 0.4 eV per atom on average, and a compound carries its elements' errors in proportion.", "Our list of phases has no other structure of this formula, so none was compared.", "Without a U, the gap in r²SCAN+rVV10 of a compound with moments on an open d shell can be several times too narrow.", "r²SCAN+rVV10 can choose the wrong magnetic order, or give one to a crystal that really has none."], "caution": "Some of these results are doubtful; see the notes after them.", "values": {"formation_energy_eV_per_atom": -2.25, "energy_above_hull_meV_per_atom": 65, "cohesive_energy_eV_per_atom": 3.87, "band_gap_eV": 0.47, "gap_is_direct": false, "least_direct_gap_eV": 0.63, "density_g_per_cm3": 3.15, "volume_Å3_per_atom": 34.53, "magnetic_order": "ferromagnetic", "kind_of_order_is_decided_in_this_method": false, "net_moment_μB_per_formula_unit": 1.0, "dimensions_of_bonding": 3, "is_polar": false, "nearest_neighbours_Å": {"Zr–Cl": 2.54, "Rb–Cl": 3.04, "Cs–Cl": 3.77}, "neighbours": {"Cs": "12 Cl (3 at 3.77, 3 at 3.97 and 6 at 4.02 Å) [CsCl₁₂ cuboctahedron]", "Rb": "6 Cl at 3.04 Å [RbCl₆ octahedron]", "Zr": "6 Cl at 2.54 Å [ZrCl₆ octahedron]", "Cl": "1 Zr at 2.54 Å, 1 Rb at 3.04 Å and 4 Cs (1 at 3.77, 1 at 3.97 and 2 at 4.02 Å)"}, "lowest_mixture_of_other_formulas": [{"formula": "Cs2ZrCl6", "space_group": "Fm-3m", "share_of_atoms": 0.6, "formation_energy_eV_per_atom": -2.402, "structure_is_from": "the Materials Project"}, {"formula": "RbCl", "space_group": "Pm-3m", "share_of_atoms": 0.2, "formation_energy_eV_per_atom": -2.282, "structure_is_from": "the Materials Project"}, {"formula": "CsCl", "space_group": "Pm-3m", "share_of_atoms": 0.133, "formation_energy_eV_per_atom": -2.341, "structure_is_from": "the Materials Project"}, {"formula": "ZrCl", "space_group": "R-3m", "share_of_atoms": 0.067, "formation_energy_eV_per_atom": -1.587, "structure_is_from": "the Materials Project"}], "energy_above_that_mixture_meV_per_atom": 65}, "structure": {"cell": {"a": 8.022, "c": 18.589}, "sites": [["Cs", "6c", 0, 0, 0.2553], ["Rb", "3a", 0, 0, 0], ["Zr", "3b", 0, 0, 0.5], ["Cl", "18h", 0.1513, 0.8487, 0.5763]], "relaxed_in": "r²SCAN+rVV10", "before_relaxation": {"source": "a calculated one from the Open Quantum Materials Database", "space_group": "Fm-3m", "cell": {"a": 11.247}, "sites": [["Cs", "8c", 0.25, 0.25, 0.25], ["Rb", "4a", 0, 0, 0], ["Zr", "4b", 0.5, 0.5, 0.5], ["Cl", "24e", 0.273, 0, 0]]}}, "notes_on_the_results": {"notes": ["The crystal's relaxation began in space group Fm-3m with 10 atoms in the primitive cell, and didn't keep that symmetry.", "The formation energy is relative to bcc Cs, bcc Rb, ω-Zr (lower in r²SCAN+rVV10 than its usual form) and Cl₂ molecules.", "The RbCl in the mixture lies 5 meV per atom below its usual form, which is in space group Fm-3m (COD 9009736).", "The magnetic order is undecided, since the lowest states are too close to rank with confidence. The spins lie 7.7 Å or more apart and hardly couple, so they would be paramagnetic at all but the lowest temperatures.", "The starting structure's symmetry leaves electrons in a partly filled degenerate level, so strains that split it were tried too, and led to this state.", "The band gap is indirect, from a point near k = (0.29, 0.43, 0.43) to Γ. Both edges of the gap belong to the majority spin. The least direct gap within one spin lies at a point near k = (0, 0.42, 0.15). Here k is in the reciprocal axes of the conventional cell."], "on_the_method": {"known_error": "On compounds with a large volume per atom in our tests, it missed measured formation enthalpies by 0.06 eV per atom and volumes by 1.7% on average. Its competing phases and elements may have used any of our builds. Put on one zero, their energies agreed within 0.13 meV per atom in nine of ten, but about one magnetic run in fifty ended in another state."}}, "run_times": {"relaxation_and_ground_state": ["The learned potential PET-MAD, first guess at the structure, which DFT may not use (10 atoms): 9 s on 4 vCPUs (AMD EPYC).", "r²SCAN+rVV10 single point, 4 runs (10 atoms, spin-polarised): from 10 s (4×4×4 k-mesh, light settings) to 19 s (3×3×3 k-mesh) on 4 vCPUs (AMD EPYC), summing to 56 s.", "r²SCAN+rVV10 single point, 2 runs (spin-polarised): 11 s (20 atoms, 32 k-points, light settings) and 16 s (10 atoms, 7×7×7 k-mesh) on 16 vCPUs (AMD EPYC).", "r²SCAN+rVV10 relaxation (10 atoms, 5×5×5 k-mesh, spin-polarised, 5 steps): 34 s on 16 vCPUs (AMD EPYC).", "r²SCAN+rVV10 single point, 5 runs (10 atoms, light settings): from 5 s (4×4×4 k-mesh) to 9 s (4×4×4 k-mesh, spin-polarised) on 4 vCPUs (AMD EPYC), summing to 35 s.", "r²SCAN+rVV10 single point, 6 runs (spin-polarised): from 4 s (20 atoms, 25 k-points, light settings) to 10 s (20 atoms, 64 k-points) on 16 vCPUs (AMD EPYC), summing to 40 s.", "r²SCAN+rVV10 relaxation, 2 runs (spin-polarised): 8 s (20 atoms, 36 k-points, 4 steps) and 9 s (10 atoms, 4×4×4 k-mesh, 7 steps) on 16 vCPUs (AMD EPYC).", "r²SCAN+rVV10 single point with band energies, 3 runs (10 atoms, 5×5×5 k-mesh, spin-polarised): from 5 s (bands at 29 k-points) to 7 s (bands at 61 k-points) on 16 vCPUs (AMD EPYC), summing to 17 s.", "Together these used 43 vCPU-minutes."]}}